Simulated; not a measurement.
{"formula": "Sc2Sb", "space_group": "P4/nmm", "property": "Mössbauer parameters", "of": {"nucleus": "121Sb"}, "method": {"name": "r²SCAN", "program": "dft", "known_error": "In our tests its isomer shifts missed 16 measured ones by 0.5 mm/s on average, and its quadrupole couplings missed 83 measured ones of various elements, three of them Sb's, by 10% in the median."}, "notes": ["The parameters are for atoms at rest. The coupling is eQVzz, for a tabulated quadrupole moment Q of −543 mb (Stone, IAEA, INDC(NDS)-0833, 2021).", "The hyperfine field rests on the calculated magnetic order, leaves out its orbital and dipolar parts, and isn't given as a value. At Sb in Pd₂MnSb it was 15% too large (Phys. Rev. C 13, OSTI 7362589).", "The isomer shift is against InSb, from the density at the nucleus by a straight line that is fitted to measured shifts. In our tests that line put InSb itself at +0.47 mm/s, and not at zero. How well it ranks similar crystals hasn't been tested.", "Spin–orbit coupling is left out, which can move the gradients at and beside Sb. In our tests it moved some heavy elements' by next to nothing, and Bi's in Bi₂Se₃ by over half.", "The gradients are those of the magnetic state, whose order, uneven filling of the orbitals or slight distortion can give a site a gradient or an asymmetry that the structure's symmetry forbids.", "The remaining notes are on the crystal's structure and ground state.", "r²SCAN can give a metal moments that are too large, or that the real one lacks, and can choose the wrong order."], "caution": "The crystal's structure or ground state is in some doubt; see the notes after the results.", "structure": {"origin_choice": 2, "cell": {"a": 4.219, "c": 7.834}, "sites": [["Sc", "2a", 0.75, 0.25, 0], ["Sc", "2c", 0.25, 0.25, 0.3447], ["Sb", "2c", 0.25, 0.25, 0.72]], "relaxed_in": "r²SCAN", "starting_structure": "a measured one from the Crystallography Open Database"}, "values": {"sites": {"Sb": {"isomer_shift_mm_per_s": 2.06, "quadrupole_coupling_mm_per_s": 0.16, "Vzz_1e21_V_per_m2": -0.37, "asymmetry": 0, "Vzz_axis": "along c (towards a neighbouring Sc)", "contact_hyperfine_field_T": null}}}, "ground_state": {"method": "r²SCAN", "program": "dft", "energy_above_hull_meV_per_atom": 0, "magnetic_order": "ferromagnetic", "kind_of_order_is_decided_in_this_method": false}, "notes_on_the_results": {"notes": ["At Sb the calculation gives a contact hyperfine field of −2.1 T, counted as positive along the crystal's net spin moment.", "By Löwdin's projections, Sb's valence shell holds 1.55 s and 4.11 p electrons, of which the p orbital along the axis of Vzz holds 1.38 electrons, and the two across it 1.37 each on average. These counts move charge from anions to cations, so they compare only between sites with like neighbours, and to about 0.03 electron. So small an imbalance says little about the gradient. In a few test crystals an s electron was worth about −19 mm/s of shift, and a p electron +1.", "The remaining notes are on the crystal's structure and ground state.", "The magnetic order is undecided, since the lowest states are too close to rank with confidence."]}, "run_times": {"this_property": ["r²SCAN single point with electric field gradients, 2 runs (6 atoms, spin-polarised): 15 s (1,296 k-points) and 20 s (2,744 k-points) on 16 vCPUs (AMD EPYC).", "r²SCAN single point (6 atoms, 648 k-points, spin-polarised): 60 s on 4 vCPUs (AMD EPYC).", "Together these used 13 vCPU-minutes."]}}